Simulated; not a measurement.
{"material": "amorphous SiO₂/largely crystalline HfO₂ with an oxide layer of 75% W and 25% Sr", "family": "dipole layers between amorphous silica and largely crystalline hafnia", "design": {"dopant": "W", "codopant": "Sr", "share": 25}, "added_cations_1e14_per_cm2": {"Sr": 1.81, "W": 5.44}, "method": "Learned potentials made this structure. NEP89 quenched the two films, and PET-MAD relaxed them, and then, with every mass set to 25 u, melted the middle of the stack at 5000 K, held it at 3200 K for 4.5 ps, cooled it to 1400 K in 9 ps and then to 100 K, and relaxed it. r²SCAN at 500 eV (PAW, Γ point, dipole correction) then relaxed it for up to 12 steps, towards 0.12 eV/Å. Atoms tagged 0 stayed where the potentials put them, and those tagged 2 moved as one body. The undoped stacks' and crystalline oxides' values were calculated beforehand in the DFT code, with the same PAW files. A threshold shift is the vacuum step of a blank, which is the same stack with a layer of HfO₂, less this stack's.", "check_against_measurements": "This method missed its check: for six elements, differences between mean shifts were 0.32 V off, where 0.25 was allowed and predicting no change gives 0.44. That supports a large change's direction, and not its size. The other quantities are unchecked. Measured with Sr alone, in other stacks: the most negative of five caps of unknown dose (Kirsch et al., Applied Physics Letters, 2008), whose shifts were 0.25 to 0.6 V in size (Sivasubramani et al., VLSI Symposium 2007). No measured shift was compared for W.", "limits": "There is no silicon channel, gate metal or fixed charge, and the layer was put at the interface by hand. The potentials have no explicit long-range electrostatics. PET-MAD's energies favour large dipoles more than r²SCAN's do, so it probably exaggerates differences between layers. The slab's free faces can set its gap. The melt's height is fixed by an assumed volume for each oxide, which the added thickness mostly repeats.", "note": "This is one small glass. Its step scatters from glass to glass by 0.6 to 1.2 V, depending on the layer, so only the mean of many is a prediction. A state's shares are as the DFT code divides it among the atoms, and another division would give other shares.", "zero_of_the_shifts": "The blank only adds HfO₂ to HfO₂, which should shift nothing, yet its vacuum step lies 0.26 ± 0.05 V from that of the stack with no layer, for an unknown cause. So the zero of these shifts is unsure by about that much, and those from the blank were mostly more negative than the measured ones.", "threshold_shift_of_all_cells_V": {"mean": -0.501, "standard_error": 0.077, "cells": 128, "mean_from_the_stack_with_no_layer": -0.236}, "r2SCAN": {"vacuum_step_hafnia_less_silica_eV": -1.257, "slab_gap_eV": 2.932, "highest_filled_state_shares": {"O": 0.95, "Si": 0.04, "Hf": 0.0, "Sr": 0.01, "W": 0.0}, "lowest_empty_state_shares": {"O": 0.37, "Si": 0.03, "Hf": 0.0, "Sr": 0.0, "W": 0.61}, "threshold_shift_V": 0.291, "largest_force_left_eV_per_angstrom": 0.116, "dopants": {"Sr": {"effective_coordination_number": 5.43, "oxygen_bond_angstrom": 2.6, "share_of_its_oxygens_on_Si": 0.18, "share_of_its_oxygens_on_Hf": 0.55}, "W": {"effective_coordination_number": 4.59, "oxygen_bond_angstrom": 1.84, "share_of_its_oxygens_on_Si": 0.19, "share_of_its_oxygens_on_Hf": 0.42}}, "Si_O_Si_bridges": 45, "oxygens_on_one_Si": 6, "O_O_bonds": 0}, "HSE06_on_that_structure": {"vacuum_step_hafnia_less_silica_eV": -1.335, "slab_gap_eV": 4.077}, "structure_from_the_learned_potentials": {"cell_angstrom": [10.5, 10.5, 30.0], "elements": "O Si Si Si O O O Si O O O O O O O Si O O Si Si O O Si O O Si O O Si O Si O Si O Si O O O Si O O O O O Si Si O O O Si O O O O Si O O Si O O O O O Si O Si O Si Si Si O O O O Hf O O O Hf Hf O Hf O Hf Hf O O Hf O O O O Hf O O O O Hf Hf O O O Hf O O Hf O O O O Hf O Hf Hf O O Hf Hf Hf O O O O O O O O O Hf O O Hf Hf Hf Hf O O O O Hf O O O O O O O O Sr O O W W O O Sr O O O O W O O O O O W O W O W O", "tags": "0001010110010101001110110111000101111000000100001001010101111010110001011212121111122222121211121222222211212221121212112122121111212212112221111111111111111111111111111111", "positions_angstrom": [[7.743, 0.365, 5.425], [9.655, 6.299, 8.043], [7.18, 1.645, 6.3], [8.528, 6.494, 10.999], [1.966, 5.513, 5.627], [2.727, 3.95, 9.592], [10.245, 7.582, 7.258], [2.876, 9.403, 10.05], [2.137, 0.197, 10.705], [6.762, 8.245, 5.23], [7.498, 1.3, 7.878], [10.299, 9.759, 10.105], [8.402, 5.485, 7.393], [9.68, 10.426, 12.5], [0.429, 5.288, 7.965], [9.888, 9.082, 11.561], [3.124, 0.401, 6.651], [3.268, 7.054, 7.389], [1.941, 7.302, 11.919], [2.963, 4.446, 11.123], [7.022, 5.947, 10.711], [9.973, 4.476, 5.673], [5.429, 6.084, 10.915], [5.296, 7.18, 12.079], [5.882, 6.712, 7.218], [9.381, 4.306, 13.22], [8.583, 8.078, 11.511], [7.002, 10.211, 10.052], [1.796, 0.036, 7.521], [5.55, 1.588, 6.1], [4.544, 6.226, 7.976], [2.526, 7.956, 10.582], [3.195, 3.532, 8.068], [9.313, 6.587, 9.582], [1.651, 3.176, 13.51], [2.549, 3.292, 14.847], [0.873, 1.739, 13.403], [1.057, 1.199, 8.416], [6.973, 10.341, 8.427], [4.412, 6.795, 5.091], [4.245, 4.676, 7.593], [9.366, 8.758, 5.239], [4.045, 2.17, 8.176], [4.56, 4.782, 11.335], [7.913, 9.271, 5.819], [8.308, 4.665, 5.996], [7.144, 5.593, 5.192], [2.264, 9.379, 8.567], [2.576, 3.301, 12.187], [2.872, 6.86, 5.811], [5.365, 10.351, 8.069], [4.76, 6.559, 9.523], [7.734, 9.245, 7.468], [4.464, 9.536, 10.336], [6.051, 6.814, 5.606], [0.04, 1.774, 10.832], [7.751, 3.126, 5.97], [10.106, 1.529, 12.395], [0.518, 8.049, 12.159], [2.916, 7.682, 13.166], [0.493, 4.311, 13.56], [1.903, 3.441, 7.056], [9.173, 5.444, 12.037], [0.908, 4.65, 6.533], [2.022, 5.725, 11.553], [4.52, 7.925, 13.285], [0.64, 10.018, 6.55], [0.274, 8.526, 6.059], [4.538, 0.976, 7.218], [0.736, 0.634, 9.954], [1.712, 7.989, 5.421], [9.074, 2.768, 12.638], [3.36, 4.2, 20.821], [2.054, 5.809, 23.088], [9.715, 2.322, 20.795], [10.027, 2.314, 22.881], [0.635, 7.789, 17.494], [2.055, 9.309, 23.091], [4.457, 2.356, 20.807], [4.595, 5.81, 20.832], [8.733, 1.322, 14.949], [9.822, 5.803, 20.692], [9.946, 10.233, 16.604], [3.52, 9.308, 24.488], [6.185, 0.565, 23.386], [7.3, 2.316, 23.089], [4.772, 5.814, 22.904], [6.185, 7.563, 23.387], [8.64, 4.091, 21.029], [4.815, 0.562, 24.861], [5.924, 5.796, 19.32], [7.631, 4.065, 24.905], [9.639, 9.333, 20.866], [0.644, 3.961, 21.154], [0.907, 5.784, 19.372], [7.297, 9.314, 23.091], [5.762, 7.436, 17.29], [3.52, 2.308, 24.488], [8.777, 2.313, 24.469], [10.069, 7.563, 24.836], [7.629, 0.566, 24.904], [10.026, 5.812, 22.881], [3.519, 5.808, 24.486], [4.772, 9.314, 22.905], [0.607, 7.65, 21.175], [1.937, 0.575, 19.783], [2.372, 7.558, 24.905], [8.581, 7.602, 20.689], [2.372, 4.058, 24.904], [4.816, 7.56, 24.861], [0.94, 0.558, 23.369], [5.92, 4.001, 21.226], [1.787, 7.704, 19.341], [0.94, 4.058, 23.366], [5.881, 0.679, 21.157], [2.372, 0.558, 24.909], [7.221, 4.107, 19.531], [8.777, 5.812, 24.469], [1.838, 3.894, 19.317], [3.388, 0.54, 21.205], [10.071, 4.06, 24.837], [5.017, 7.318, 14.7], [10.068, 0.563, 24.837], [4.816, 4.062, 24.862], [5.89, 7.56, 21.222], [4.773, 2.315, 22.905], [5.715, 2.411, 19.124], [3.016, 2.179, 19.375], [4.503, 9.247, 20.762], [2.996, 9.444, 19.309], [2.055, 2.307, 23.09], [7.084, 7.496, 19.196], [0.94, 7.559, 23.366], [8.776, 9.312, 24.469], [7.094, 0.62, 19.49], [7.299, 5.814, 23.09], [3.492, 4.589, 18.215], [8.553, 0.555, 21.033], [7.63, 7.563, 24.903], [6.185, 4.064, 23.387], [10.025, 9.313, 22.881], [3.981, 2.218, 17.055], [0.611, 0.548, 21.293], [0.505, 2.16, 19.206], [8.346, 2.321, 19.225], [4.918, 9.504, 12.958], [8.483, 9.563, 19.019], [7.054, 0.452, 12.707], [9.724, 2.39, 16.92], [7.173, 9.494, 15.163], [0.43, 9.462, 19.248], [4.127, 7.491, 16.541], [5.677, 10.427, 11.444], [3.358, 7.404, 20.738], [8.536, 4.613, 14.519], [7.026, 5.813, 15.756], [5.944, 1.744, 15.203], [3.597, 9.084, 16.244], [8.356, 7.729, 17.311], [3.228, 7.111, 18.07], [3.183, 4.126, 16.463], [8.446, 5.697, 19.108], [3.131, 5.855, 15.873], [5.071, 4.088, 15.993], [6.813, 0.97, 17.401], [5.959, 9.305, 19.348], [5.758, 2.45, 17.007], [4.982, 1.451, 11.341], [9.724, 8.879, 17.652], [1.464, 3.659, 17.203], [7.214, 0.587, 14.533], [7.076, 3.759, 17.393]]}, "structure_after_r2SCAN": {"cell_angstrom": [10.5, 10.5, 30.0], "elements": "O Si Si Si O O O Si O O O O O O O Si O O Si Si O O Si O O Si O O Si O Si O Si O Si O O O Si O O O O O Si Si O O O Si O O O O Si O O Si O O O O O Si O Si O Si Si Si O O O O Hf O O O Hf Hf O Hf O Hf Hf O O Hf O O O O Hf O O O O Hf Hf O O O Hf O O Hf O O O O Hf O Hf Hf O O Hf Hf Hf O O O O O O O O O Hf O O Hf Hf Hf Hf O O O O Hf O O O O O O O O Sr O O W W O O Sr O O O O W O O O O O W O W O W O", "tags": "0001010110010101001110110111000101111000000100001001010101111010110001011212121111122222121211121222222211212221121212112122121111212212112221111111111111111111111111111111", "positions_angstrom": [[7.743, 0.365, 5.425], [9.655, 6.299, 8.043], [7.18, 1.645, 6.3], [8.496, 6.493, 10.984], [1.966, 5.513, 5.627], [2.712, 3.953, 9.579], [10.245, 7.582, 7.258], [2.865, 9.401, 10.051], [2.128, 0.196, 10.703], [6.762, 8.245, 5.23], [7.498, 1.3, 7.878], [10.29, 9.751, 10.085], [8.402, 5.485, 7.393], [9.633, 10.426, 12.468], [0.429, 5.288, 7.965], [9.848, 9.082, 11.535], [3.124, 0.401, 6.651], [3.268, 7.054, 7.389], [1.892, 7.3, 11.894], [2.93, 4.448, 11.11], [6.99, 5.942, 10.707], [9.973, 4.476, 5.673], [5.399, 6.084, 10.909], [5.262, 7.195, 12.061], [5.882, 6.712, 7.218], [9.321, 4.292, 13.195], [8.54, 8.079, 11.479], [7.002, 10.208, 10.048], [1.796, 0.036, 7.521], [5.55, 1.588, 6.1], [4.544, 6.226, 7.976], [2.483, 7.959, 10.567], [3.195, 3.532, 8.068], [9.305, 6.572, 9.581], [1.59, 3.173, 13.472], [2.476, 3.319, 14.805], [0.814, 1.737, 13.376], [1.057, 1.199, 8.416], [6.973, 10.341, 8.427], [4.412, 6.795, 5.091], [4.245, 4.676, 7.593], [9.366, 8.758, 5.239], [4.045, 2.17, 8.176], [4.524, 4.788, 11.332], [7.913, 9.271, 5.819], [8.308, 4.665, 5.996], [7.144, 5.593, 5.192], [2.264, 9.379, 8.567], [2.524, 3.298, 12.158], [2.872, 6.86, 5.811], [5.365, 10.351, 8.069], [4.742, 6.569, 9.518], [7.734, 9.245, 7.468], [4.454, 9.513, 10.319], [6.051, 6.814, 5.606], [0.018, 1.771, 10.809], [7.751, 3.126, 5.97], [10.054, 1.528, 12.361], [0.468, 8.041, 12.136], [2.864, 7.69, 13.138], [0.431, 4.304, 13.519], [1.903, 3.441, 7.056], [9.122, 5.454, 12.041], [0.908, 4.65, 6.533], [1.988, 5.725, 11.532], [4.462, 7.947, 13.248], [0.64, 10.018, 6.55], [0.274, 8.526, 6.059], [4.538, 0.976, 7.218], [0.727, 0.628, 9.948], [1.712, 7.989, 5.421], [9.021, 2.767, 12.588], [3.152, 4.268, 20.738], [1.804, 5.87, 23.005], [9.509, 2.376, 20.708], [9.778, 2.375, 22.798], [0.468, 7.836, 17.419], [1.805, 9.371, 23.008], [4.255, 2.424, 20.721], [4.398, 5.876, 20.75], [8.607, 1.395, 14.907], [9.624, 5.859, 20.602], [9.822, 10.245, 16.455], [3.271, 9.37, 24.405], [5.935, 0.627, 23.303], [7.05, 2.378, 23.006], [4.523, 5.876, 22.821], [5.935, 7.625, 23.303], [8.43, 4.151, 20.969], [4.566, 0.624, 24.778], [5.764, 5.863, 19.261], [7.381, 4.127, 24.822], [9.428, 9.394, 20.772], [0.431, 4.016, 21.066], [0.737, 5.845, 19.31], [7.048, 9.376, 23.008], [5.63, 7.482, 17.231], [3.271, 2.369, 24.405], [8.528, 2.375, 24.386], [9.82, 7.625, 24.752], [7.38, 0.628, 24.821], [9.776, 5.874, 22.798], [3.27, 5.87, 24.403], [4.522, 9.375, 22.822], [0.392, 7.72, 21.091], [1.741, 0.641, 19.71], [2.123, 7.619, 24.821], [8.378, 7.664, 20.57], [2.123, 4.12, 24.821], [4.566, 7.621, 24.778], [0.691, 0.62, 23.286], [5.7, 4.062, 21.147], [1.6, 7.764, 19.256], [0.691, 4.12, 23.283], [5.65, 0.733, 21.057], [2.122, 0.62, 24.826], [7.037, 4.163, 19.466], [8.528, 5.874, 24.385], [1.652, 3.961, 19.237], [3.16, 0.607, 21.136], [9.821, 4.122, 24.754], [4.949, 7.338, 14.662], [9.818, 0.625, 24.754], [4.566, 4.124, 24.779], [5.657, 7.627, 21.16], [4.524, 2.377, 22.822], [5.533, 2.488, 19.042], [2.824, 2.24, 19.298], [4.306, 9.31, 20.678], [2.804, 9.513, 19.236], [1.806, 2.369, 23.007], [6.903, 7.553, 19.062], [0.69, 7.621, 23.283], [8.527, 9.374, 24.386], [6.899, 0.674, 19.401], [7.05, 5.875, 23.006], [3.337, 4.677, 18.158], [8.326, 0.605, 20.954], [7.381, 7.624, 24.82], [5.935, 4.126, 23.304], [9.776, 9.375, 22.798], [3.824, 2.293, 16.983], [0.385, 0.608, 21.199], [0.311, 2.23, 19.115], [8.151, 2.378, 19.16], [4.852, 9.522, 12.932], [8.316, 9.656, 18.898], [7.005, 0.438, 12.695], [9.571, 2.547, 16.83], [7.066, 9.57, 15.192], [0.235, 9.51, 19.154], [3.994, 7.552, 16.468], [5.658, 10.425, 11.42], [3.15, 7.454, 20.641], [8.482, 4.569, 14.51], [6.95, 5.882, 15.662], [5.792, 1.828, 15.121], [3.494, 9.149, 16.149], [8.202, 7.766, 17.243], [3.079, 7.215, 17.989], [3.04, 4.229, 16.403], [8.296, 5.719, 19.011], [2.955, 5.948, 15.795], [4.915, 4.184, 15.945], [6.634, 1.023, 17.322], [5.782, 9.352, 19.278], [5.596, 2.517, 16.932], [4.964, 1.447, 11.289], [9.564, 8.943, 17.555], [1.306, 3.773, 17.129], [7.09, 0.644, 14.527], [6.925, 3.811, 17.32]]}, "run_times": ["melt and quench of 2 cells with the learned potential PET-MAD, 64 runs (172 atoms): 2,326 to 5,954 s each on 4 vCPUs (AMD EPYC, Intel Xeon).", "r²SCAN relaxation, 128 runs (172 atoms): 147 to 1,812 s each on 16 vCPUs (AMD EPYC, Intel Xeon).", "HSE06 single point, 4 runs (172 atoms): 486 to 867 s each on 16 vCPUs (AMD EPYC, Intel Xeon)."]}